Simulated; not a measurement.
{"formula": "AgAsBr4", "space_group": "C2/c", "property": "electric field gradients and quadrupole couplings", "method": {"name": "r²SCAN+rVV10", "program": "dft", "known_error": "In our tests on 74 crystals, 83 quadrupole couplings of various elements lay typically 10% from the measured ones, and within 25% four times in five, though small ones can be far off."}, "notes": ["The gradients are for atoms at rest. Vzz is the tensor's principal value of largest size. A coupling is the size of eQVzz/h, for the isotope's tabulated quadrupole moment Q (Stone, IAEA, INDC(NDS)-0833, 2021). A site's number counts its element's sites in the structure's order.", "The remaining notes are on the crystal's structure and ground state.", "r²SCAN+rVV10 puts Cu's and Ag's filled d levels too high, so such a compound's gap is typically 1 to 2 eV too narrow, and can close."], "values": {"sites": {"Ag": {"Vzz_1e21_V_per_m2": 5.06, "asymmetry": 0.23}, "As": {"Vzz_1e21_V_per_m2": -5.04, "asymmetry": 0.49, "isotope": "75As", "quadrupole_coupling_size_MHz": 37.9, "highest_NQR_line_MHz": 19.7}, "Br1": {"Vzz_1e21_V_per_m2": 46.1, "asymmetry": 0.36, "Vzz_axis": "towards a neighbouring As", "isotope": "79Br", "quadrupole_coupling_size_MHz": 344, "highest_NQR_line_MHz": 176}, "Br2": {"Vzz_1e21_V_per_m2": 26.8, "asymmetry": 0.17, "Vzz_axis": "along its bonds to Ag and As", "isotope": "79Br", "quadrupole_coupling_size_MHz": 200, "highest_NQR_line_MHz": 100}}}, "structure": {"cell": {"a": 7.85, "b": 15.463, "c": 6.729, "beta": 124.53}, "sites": [["Ag", "4e", 0, 0.0727, 0.25], ["As", "4e", 0, 0.5837, 0.25], ["Br", "8f", 0.2187, 0.3105, 0.7317], ["Br", "8f", 0.2486, 0.4349, 0.2322]], "relaxed_in": "r²SCAN+rVV10", "starting_structure": "a calculated one from the Alexandria database"}, "ground_state": {"method": "r²SCAN+rVV10", "program": "dft", "energy_above_hull_meV_per_atom": 24, "magnetic_order": "none"}, "notes_on_the_results": {"notes": ["By Löwdin's projections, Br1's p orbital along the axis of Vzz holds 1.44 electrons, and the two across it 1.90 each on average; Br2's p orbital along the axis of Vzz holds 1.63 electrons, and the two across it 1.87 each on average. These counts move charge from anions to cations, so they compare only between sites with like neighbours, and to about 0.03 electron. In our tests such counts followed large changes of a gradient, but not always those of about 10%."]}, "run_times": {"this_property": ["r²SCAN+rVV10 single point with electric field gradients (12 atoms, 120 k-points): 16 s on 16 vCPUs (Intel Xeon).", "r²SCAN+rVV10 single point (12 atoms, 120 k-points): 25 s on 16 vCPUs (Intel Xeon).", "Together these used 11 vCPU-minutes."]}}